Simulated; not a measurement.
{"formula": "Pd8Al2Sb", "space_group": "Imm2", "property": "Bader charges", "method": {"name": "r²SCAN, with Bader's analysis of the density", "program": "our DFT code", "known_error": "In our tests on over 100 crystals, our DFT code's and VASP's mean charges of an element differed by 0.01 e in the median, and by about 0.3 e at most, in perchlorates, where our DFT code's match a calculation with all the electrons."}, "notes": ["Sites are numbered by element in the order of the structure's list, and are given only where an element's atoms differ by 0.05 e or more.", "A Bader charge is not an oxidation state: in a salt it's usually smaller, and in an alloy it also counts how the atoms share the space.", "Our own script averages the atoms' charges, and gives any maximum of the density on a bond between two like atoms of a non-metal or metalloid to those atoms.", "Electrons between the atoms, as in an electride, count as an atom's unless the density has a maximum there.", "The values leave out spin–orbit coupling."], "structure": {"cell": {"a": 4.279, "b": 12.867, "c": 6.214}, "sites": [["Pd", "2a", 0, 0, 0], ["Pd", "2b", 0, 0.5, 0.2155], ["Pd", "4d", 0, 0.1584, 0.6772], ["Pd", "4d", 0, 0.2084, 0.128], ["Pd", "4d", 0, 0.3774, 0.8379], ["Al", "4d", 0, 0.3378, 0.4334], ["Sb", "2a", 0, 0, 0.4165]], "relaxed_in": "r²SCAN", "starting_structure": "a calculated one from the Alexandria database"}, "values": {"mean_charges_e": {"Pd": -0.55, "Al": 1.87, "Sb": 0.66}, "charges_of_unlike_sites_e": {"Pd1": -0.23, "Pd2": -0.72, "Pd3": -0.52, "Pd4": -0.84, "Pd5": -0.36}, "mean_basin_volumes_Å3": {"Pd": 17.7, "Al": 6.6, "Sb": 16.5}}, "ground_state": {"method": "r²SCAN", "program": "our DFT code", "energy_above_hull_meV_per_atom": 68, "magnetic_order": "none"}, "notes_on_the_results": {"notes": ["The remaining notes are on the crystal's structure and ground state.", "Another structure of this formula, one from Alexandria in space group C2/m, lies 41 meV per atom below the crystal."]}, "run_times": {"this_property": ["Our DFT code, r²SCAN single point with Bader charges (11 atoms, 540 k-points): 98 s on 4 vCPUs (Intel Xeon)."]}}